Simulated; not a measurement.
{"formula": "Cs(NH3)NH2", "space_group": "Pnma", "property": "lattice thermal conductivity", "of": {"temperature_K": 300}, "method": {"name": "the phonons' Boltzmann equation with three-phonon, four-phonon and isotope scattering, and wave-like tunnelling between branches, on forces from r²SCAN", "program": "The DFT code, phono3py 4.13 and FourPhonon 1.3, with our own scripts for the force constants", "known_error": "In our tests near 300 K, some in PBEsol, crystals that were too anharmonic for this method or had imaginary modes came out at 0.3 to 4 times the measured value."}, "notes": ["The crystal is taken as perfectly ordered, and any mixing of its elements on one kind of site, as in a solid solution, would usually lower the conductivity, and greatly if their masses differ widely.", "Wavevectors q are in the reciprocal axes of the conventional cell.", "The remaining notes are on the crystal's structure and ground state.", "The gap in r²SCAN is typically 20 to 30% too narrow, by our tests."], "caution": "Some of these results are doubtful; see the notes after them.", "structure": {"cell": {"a": 7.167, "b": 5.336, "c": 9.915}, "sites": [["Cs", "4c", 0.2205, 0.25, 0.071], ["N", "4c", 0.1426, 0.25, 0.376], ["N", "4c", 0.4945, 0.25, 0.7398], ["H", "4c", 0.1252, 0.25, 0.4784], ["H", "4c", 0.1362, 0.25, 0.756], ["H", "4c", 0.2849, 0.25, 0.3667], ["H", "8d", 0.0488, 0.5933, 0.2928]], "relaxed_in": "r²SCAN", "starting_structure": "a calculated one from the Materials Project"}, "values": {"conductivity_W_per_m_K": null}, "ground_state": {"method": "r²SCAN", "program": "dft", "energy_above_hull_meV_per_atom": 0, "magnetic_order": "none"}, "notes_on_the_results": {"notes": ["The conductivity isn't settled, since at 300 K the calculated widths of its phonons are on average 65.2% of their frequencies, counting none as over 100%, and we trust this perturbation theory only up to 8%. Without four-phonon scattering, whose calculated rates are unsure once they are so high, the mean width would be 8.9%. The fitted force constants give no imaginary phonon.", "The solution itself came to 2.79 W/(m K), as a mean over directions. That and the figures below may be far off, and count as no values. In our tests, crystals that were too anharmonic mostly came out at 0.4 to 0.9 times their measured conductivities, but CuI at 4 times. The force constants were fitted to the forces in 46 randomly displaced supercells, with Born charges found by perturbation theory with r²SCAN.", "By direction, the solution came to 4.71 W/(m K) along a, 1.34 along b and 2.32 along c.", "The heat capacity is 1.85 MJ/(m³ K). In displacements as large as classical thermal motion's, the cubic forces are 23% of the harmonic ones. The strongest bonds set that figure, which says little of a loosely held atom. Over all the modes, most of which carry little heat, the phonons' widths are on average 65.2% of their frequencies, and would be 8.9% without four-phonon scattering. Four-phonon collisions make 59% of the scattering of those that carry the heat.", "Half of the heat is carried by phonons below 23 cm⁻¹, and nine tenths below 60, in a spectrum that reaches 3508 and whose widest gap runs from 1716 to 3105. Half is carried by free paths of over 4.4 nm, in modes that hold 0.41% of the heat capacity. Half is carried by phonons that are faster than 1.4 km/s, and half by those that live longer than 3.2 ps. These medians follow whichever modes still carry the heat, so more scattering can raise them. Those figures are of the mean over directions. In the worst one, half of the heat is carried by modes that hold 0.45% of the heat capacity, and the carriers' velocities have a median component that way of 0.95 km/s, and their lifetimes a median of 1.4 ps. In the best, those are 0.14%, 1.2 km/s and 5.2 ps.", "By frequency, in steps of 20 cm⁻¹ from zero, the shares of the heat are 28, 53, 9, 2, 0, 3, 0 and 0%, with 5% above 160. By branch, counted from the lowest at each wavevector, the first 6 carry 18, 29, 31, 2, 0 and 1%, and the other 90 together 19%.", "These are the 8 modes with the largest shares of the heat on this mesh of 175 wavevectors, each with its number of equivalent wavevectors, its frequency, speed and lifetime, and their joint share: branch 3 at q = (1/5, 0, 0), ×2, 23 cm⁻¹, 2.3 km/s, 6.2 ps, 8.1%; branch 2 at q = (1/5, 0, 0), ×2, 14 cm⁻¹, 1.5 km/s, 12 ps, 6.6%; branch 3 at q = (0, 0, 1/5), ×2, 20 cm⁻¹, 2.9 km/s, 4.6 ps, 6.3%; branch 3 at q = (0, 1/7, 0), ×2, 26 cm⁻¹, 2.7 km/s, 3.5 ps, 6.0%; branch 1 at q = (1/5, 1/7, 0), ×4, 19 cm⁻¹, 1.3 km/s, 7.5 ps, 4.9%; branch 2 at q = (1/5, 0, 1/5), ×4, 18 cm⁻¹, 1.5 km/s, 5.4 ps, 4.8%; branch 2 at q = (0, 0, 1/5), ×2, 10 cm⁻¹, 1.5 km/s, 12 ps, 4.6%; branch 1 at q = (1/5, 1/7, 1/5), ×8, 21 cm⁻¹, 1.3 km/s, 3.8 ps, 4.2%. The modes nearest Γ also stand for the longer waves that the mesh misses, so their shares, and those of the lowest frequencies, depend on the mesh. The four-phonon rates are sampled at random, so the lifetime and share of a mode that is scattered mostly that way can be far off.", "It would be 13% higher without four-phonon scattering, the same with one isotope of each element, and the same by relaxation times, which treat every collision as resisting the flow. Tunnelling between modes gives 96% of it, or 2.7 W/(m K), which is left out of the shares of the heat above. In grains of 100 nm, whose walls scatter every phonon, it is 2.78 W/(m K), or 100% as much. That includes 2.7 W/(m K) of tunnelling, which was calculated again with the walls' scattering added to the modes' widths. Of the heat in those grains, tunnelling aside, half is carried below 25 cm⁻¹ and nine tenths below 62, and the lowest three branches carry 76%. With tunnelling, the conductivity within such a grain is 4.70 W/(m K) along a, 1.34 along b and 2.32 along c. Tunnelling isn't calculated again for the mean values without four-phonon scattering and with one isotope of each element, but is held at 2.7 W/(m K).", "By the fitted force constants, the lowest optical mode at Γ is 35 cm⁻¹, moving the atoms mostly along b, with 98% of its kinetic energy on Cs; and the lowest mode of the waves that double the cell, at q = (0, 0, 1/2), is 23 cm⁻¹, moving the atoms mostly along b, with 86% of its kinetic energy on Cs and 11% on N. Under 40 cm⁻¹ the fit can be off by tens of cm⁻¹, and can hide a weak instability. A mode can be low because its atoms are heavy, so these shares needn't show which atom is held most loosely.", "At 300 K its phonons are strongly damped. Heat then also shifts their frequencies, which is left out, and can change the value by a third or more. The widths and the four-phonon share may be too high, and the conductivity too low, since the crystal has stiff bonds, with phonons up to 3508 cm⁻¹, and where such bonds swing, as in a molecular ion, this method can overstate four-phonon scattering. Hydrogen's zero-point motion is large, and its effect on the force constants is left out. In our test, r²SCAN gave LiH 1.5 times its measured conductivity, and NaH 3 times a pressed pellet's.", "A separate calculation of its harmonic spectrum, by frozen waves, found no imaginary mode at its own wavevectors.", "The remaining notes are on the crystal's structure and ground state.", "Learned potentials relaxed some other structures of this formula and put them higher, and DFT didn't calculate them, so one may still be lower."]}, "run_times": {"this_property": ["Drawing of randomly displaced supercells: 2 s on 4 vCPUs (AMD EPYC).", "r²SCAN single point, 50 runs: from 4 s (160 atoms, 1 k-point) to 24 s (160 atoms, 6 k-points) on 16 vCPUs (AMD EPYC), summing to 8.4 min.", "r²SCAN DFPT permittivity and Born charges with their ground state (32 atoms, 36 k-points, further k-points of its own for the field's response): 15 s on 16 vCPUs (AMD EPYC).", "phono3py and FourPhonon, phonon Boltzmann transport with three-phonon scattering and randomly sampled four-phonon processes, after a fit of force constants to given forces (32 atoms, 175 three-phonon q-points): 7.1 min on 16 vCPUs (AMD EPYC).", "Together these used 4.2 vCPU-hours."]}}